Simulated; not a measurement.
{"formula": "C3H9F6N3O2V2", "space_group": "P222_1", "property": "vacancy", "of": {"defect": "V vacancy", "charge": 0}, "method": {"name": "r²SCAN+U+rVV10 (U = 1 eV on V) supercell, relaxed in a fixed cell", "program": "dft", "known_error": ""}, "notes": ["Only the neutral defect was calculated, though in a crystal with a gap a charged one may cost less.", "The remaining notes are on the crystal's structure and ground state.", "r²SCAN+U+rVV10 can choose the wrong magnetic order, or give one to a crystal that really has none.", "A U can give moments to a compound with one d electron that really has none, as it does the metal SrVO₃, and VO₂, whose ions really pair."], "caution": "Some of these results are doubtful; see the notes after them.", "structure": {"cell": {"a": 3.84, "b": 6.513, "c": 19.643}, "sites": [["V", "4e", 0.4289, 0.4347, 0.0821], ["C", "2c", 0, 0.1993, 0.25], ["C", "4e", 0.1011, 0.1239, 0.7216], ["O", "4e", 0.4337, 0.4825, 0.8417], ["N", "2a", 0.939, 0, 0], ["N", "4e", 0.1598, 0.0782, 0.2948], ["H", "2c", 0, 0.3645, 0.25], ["H", "4e", 0.096, 0.0424, 0.04], ["H", "4e", 0.2133, 0.2481, 0.6927], ["H", "4e", 0.2162, 0.1218, 0.5132], ["H", "4e", 0.3097, 0.1242, 0.3353], ["F", "4e", 0.0701, 0.4121, 0.4331], ["F", "4e", 0.4286, 0.144, 0.096], ["F", "4e", 0.435, 0.3219, 0.9744]], "relaxed_in": "r²SCAN+U+rVV10 (U = 1 eV on V)", "starting_structure": "a measured one from the Crystallography Open Database"}, "values": {"formation_energy_with_its_atom_put_in_its_element_eV": null, "element_as": null, "change_of_net_moment_muB": null}, "ground_state": {"method": "r²SCAN+U+rVV10", "program": "dft", "energy_above_hull_meV_per_atom": 105, "magnetic_order": "antiferromagnetic"}, "notes_on_the_results": {"notes": ["Those differ slightly, which adds to the error of any difference between the runs, and can by itself fail a check.", "Its energy isn't settled. Of the 241 atoms over 5.0 Å away, it moves 1 by more than the 0.5 Å that is allowed. The largest such move is H's 0.51 Å, so the supercell may be too small for it, or the crystal unstable. In a supercell of 300 atoms that repeats every 13.0 Å, the calculation gave 8.68 eV for the vacancy, against V's fitted energy. The cell's net moment changed by 0.55 μB. A lone vacancy's energy in this crystal may be very different, so nothing here counts as a value. A learned potential (PET-OMat) gave DFT its first guess. Five further starting structures for DFT had a new bond or two between the vacancy's anions, or one anion moved into the empty site. Those gave no clearly lower form."]}, "run_times": {"this_property": ["Choice of a supercell: 2 s on 16 vCPUs (AMD EPYC).", "The learned potential PET-OMat, relaxations of a supercell with a vacancy (299 atoms, 1 defect position): 19 min on 16 vCPUs (Intel Xeon).", "r²SCAN+U+rVV10 relaxation in a fixed cell, 18 runs (3 k-points, spin-polarised): from 4.8 min (300 atoms, 9 steps) to 53 min (299 atoms, 14 steps) on 16 vCPUs, summing to 7.3 h.", "r²SCAN+U+rVV10 single point, 5 runs (spin-polarised): from 32 s (100 atoms, 9 k-points) to 11 min (299 atoms, 8 k-points) on 16 vCPUs, summing to 24 min.", "r²SCAN+U+rVV10 relaxation in a fixed cell (299 atoms, 3 k-points, spin-polarised, 20 steps): 4.0 h on 32 vCPUs (Intel Xeon).", "Together these used 256 vCPU-hours.", "Its runs, timed or not, include those on the perfect crystal, but not any shared ones behind its element's energy."]}}